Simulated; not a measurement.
{"formula": "C22H30Cl4N8Pd", "space_group": "P-1", "property": "Bader charges", "method": {"name": "r²SCAN+rVV10, with Bader's analysis of the density", "program": "our DFT code", "known_error": "In our tests on over 100 crystals, our DFT code's and VASP's mean charges of an element differed by 0.01 e in the median, and by about 0.3 e at most, in perchlorates, where our DFT code's match a calculation with all the electrons."}, "notes": ["Sites are numbered by element in the order of the structure's list, and are given only where an element's atoms differ by 0.05 e or more.", "A Bader charge is not an oxidation state: in a salt it's usually smaller, and in an alloy it also counts how the atoms share the space.", "Our own script averages the atoms' charges, and gives any maximum of the density on a bond between two like atoms of a non-metal or metalloid to those atoms.", "The remaining notes are on the crystal's structure and ground state.", "In a crystal of molecules, the gap in r²SCAN+rVV10 was typically 35 to 45% narrower than by G₀W₀ in our tests."], "structure": {"cell": {"a": 8.153, "b": 8.837, "c": 10.496, "alpha": 90.49, "beta": 108.81, "gamma": 113.3}, "sites": [["Pd", "1a", 0, 0, 0], ["C", "2i", 0.151, 0.3403, 0.5694], ["C", "2i", 0.1825, 0.2409, 0.4669], ["C", "2i", 0.2155, 0.6798, 0.0595], ["C", "2i", 0.2212, 0.1018, 0.5171], ["C", "2i", 0.2487, 0.7574, 0.8357], ["C", "2i", 0.2829, 0.6904, 0.7353], ["C", "2i", 0.2834, 0.5292, 0.8949], ["C", "2i", 0.3121, 0.8747, 0.2729], ["C", "2i", 0.3229, 0.749, 0.359], ["C", "2i", 0.3338, 0.4368, 0.6901], ["C", "2i", 0.3564, 0.849, 0.1452], ["N", "2i", 0.2501, 0.6554, 0.9341], ["N", "2i", 0.2509, 0.9903, 0.5568], ["N", "2i", 0.3037, 0.5489, 0.7742], ["N", "2i", 0.3315, 0.6457, 0.424], ["H", "2i", 0.0396, 0.258, 0.6046], ["H", "2i", 0.0565, 0.1896, 0.3738], ["H", "2i", 0.0699, 0.6708, 0.0297], ["H", "2i", 0.103, 0.4286, 0.5154], ["H", "2i", 0.1692, 0.872, 0.2451], ["H", "2i", 0.2247, 0.5773, 0.1145], ["H", "2i", 0.2218, 0.8665, 0.8444], ["H", "2i", 0.2937, 0.7308, 0.6407], ["H", "2i", 0.286, 0.4263, 0.9494], ["H", "2i", 0.3013, 0.3217, 0.4373], ["H", "2i", 0.344, 0.9485, 0.0868], ["H", "2i", 0.378, 0.3536, 0.7546], ["H", "2i", 0.4136, 0.9967, 0.3332], ["H", "2i", 0.4497, 0.5135, 0.6566], ["H", "2i", 0.503, 0.8617, 0.1732], ["Cl", "2i", 0.1421, 0.0988, 0.8413], ["Cl", "2i", 0.2044, 0.2517, 0.1429]], "relaxed_in": "r²SCAN+rVV10", "starting_structure": "a measured one from the Crystallography Open Database"}, "values": {"mean_charges_e": {"Pd": 0.65, "C": 0.42, "N": -1.34, "H": 0.1, "Cl": -0.57}, "charges_of_unlike_sites_e": {"C1": 0.04, "C2": 0.1, "C3": 0.32, "C4": 0.95, "C5": 0.38, "C6": 0.4, "C7": 1.05, "C8": 0.09, "C9": 0.95, "C10": 0.34, "C11": 0.02, "H1": 0.05, "H2": 0.12, "H3": 0.07, "H4": 0.04, "H5": 0.12, "H6": 0.07, "H7": 0.19, "H8": 0.18, "H9": 0.21, "H10": 0.1, "H11": 0.05, "H12": 0.06, "H13": 0.11, "H14": 0.09, "H15": 0.05}, "mean_basin_volumes_Å3": {"Pd": 18.2, "C": 9.1, "N": 16.4, "H": 5.8, "Cl": 30.5}}, "ground_state": {"method": "r²SCAN+rVV10", "program": "our DFT code", "energy_above_hull_meV_per_atom": 232, "magnetic_order": "none"}, "notes_on_the_results": {"notes": ["The remaining notes are on the crystal's structure and ground state.", "Its volume ends 5% smaller than in the measured structure from which it began. The calculation leaves out thermal and zero-point expansion."]}, "run_times": {"this_property": ["Our DFT code, r²SCAN+rVV10 single point with Bader charges (65 atoms, 60 k-points): 71 s on 16 vCPUs (Intel Xeon)."]}}